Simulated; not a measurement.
{"formula": "C6H6N4", "space_group": "P2_1/c", "property": "relaxed structure and formation energy", "method": {"name": "r²SCAN+rVV10", "program": "dft", "known_error": "On molecular and organic crystals with hydrogen in our tests, none with a Hubbard U, it put 14 formation energies 0.1 eV per atom below their measured enthalpies, and made volumes 5% too small, on average. Its competing phases and elements may have used any of our builds. Put on one zero, their energies agreed within 0.13 meV per atom in nine of ten, but about one magnetic run in fifty ended in another state."}, "notes": ["The hull is built from a list of measured and predicted phases of these elements, in the same method. Most of those were relaxed by a learned potential and then loosely by DFT, which in a few left the potential's cell as it was.", "The formation energy leaves out zero-point energy, which matters with so much hydrogen, and in our tests those of compounds rich in N–H bonds lay 0.06 to 0.19 eV per atom below their measured enthalpies.", "The cohesive energy is relative to free atoms, and not to free molecules.", "An organic compound can lie far above the hull and still keep, since its bonds change only over high barriers.", "The groups are judged by their atoms' distances, and leave out bonds to metals.", "A label such as C1 counts that element's sites, in the structure's order.", "The formation energy is relative to graphite, H₂ molecules and N₂ molecules.", "In a crystal of molecules, the gap in r²SCAN+rVV10 was typically 35 to 45% narrower than by G₀W₀ in our tests."], "structure": {"cell": {"a": 4.806, "b": 9.78, "c": 6.839, "beta": 110.82}, "sites": [["C", "4e", 0.0625, 0.0628, 0.0525], ["C", "4e", 0.0843, 0.2241, 0.6352], ["C", "4e", 0.3467, 0.0879, 0.1903], ["H", "4e", 0.0258, 0.1188, 0.6487], ["H", "4e", 0.4549, 0.7277, 0.6557], ["H", "4e", 0.4605, 0.5232, 0.2489], ["N", "4e", 0.0999, 0.6823, 0.4798], ["N", "4e", 0.3557, 0.2236, 0.2405]], "relaxed_in": "r²SCAN+rVV10", "before_relaxation": {"source": "a measured one from the Crystallography Open Database", "space_group": "P2_1/c", "cell": {"a": 4.966, "b": 9.84, "c": 7.184, "beta": 113.45}, "sites": [["C", "4e", 0.0638, 0.0617, 0.0564], ["C", "4e", 0.0856, 0.2308, 0.6527], ["C", "4e", 0.3446, 0.0847, 0.1922], ["H", "4e", 0.0337, 0.1393, 0.668], ["H", "4e", 0.4769, 0.7355, 0.652], ["H", "4e", 0.4988, 0.5202, 0.2641], ["N", "4e", 0.0996, 0.6794, 0.4677], ["N", "4e", 0.3559, 0.2177, 0.2528]]}}, "values": {"formation_energy_eV_per_atom": -0.039, "energy_above_hull_meV_per_atom": 161, "cohesive_energy_eV_per_atom": 5.0, "band_gap_eV": 3.82, "gap_is_direct": false, "least_direct_gap_eV": 3.84, "density_g_per_cm3": 1.48, "volume_Å3_per_atom": 9.39, "magnetic_order": "none", "covalent_groups_of_non_metals_per_formula_unit": {"C6H6N4": 1}, "dimensions_of_bonding": 0, "is_polar": false, "nearest_neighbours_Å": {"H–N": 1.05, "C–H": 1.08, "C–N": 1.32, "C–C": 1.38}, "neighbours": {"C1": "2 C at 1.38 and 1.44 Å and 1 N at 1.38 Å", "C2": "1 H at 1.08 Å and 2 N at 1.32 and 1.35 Å (N–C–N 112°)", "C3": "1 H at 1.08 Å, 1 N at 1.37 Å and 1 C at 1.38 Å (N–C–C 106°)", "H1 and H3": "1 C at 1.08 Å", "H2": "1 N at 1.05 Å, facing 1 N at 1.76 Å (N–H···N 167°)", "N1": "2 C at 1.32 and 1.38 Å (106° apart)", "N2": "1 H at 1.05 Å and 2 C at 1.35 and 1.37 Å (C–N–C 107°)"}, "lowest_mixture_of_other_formulas": [{"formula": "C3H6N6", "space_group": "P2_1/c", "share_of_atoms": 0.469, "formation_energy_eV_per_atom": -0.23}, {"formula": "C", "share_of_atoms": 0.281}, {"formula": "NH3", "space_group": "P2_13", "share_of_atoms": 0.25, "formation_energy_eV_per_atom": -0.365, "structure_is_from": "the Materials Project"}], "energy_above_that_mixture_meV_per_atom": 161}, "measured": ["The calculation began from the structure of COD 4020082 (doi:10.1021/jo047768c).", "Measured: volume 10.06 Å³/atom (200 K, diffraction)."], "notes_on_the_results": {"notes": ["DFT reaches this structure both by itself and after a learned potential has taken the relaxation's first steps. No distortion of lower symmetry was looked for, except any that an order of spins or orbitals brings, so the crystal may be unstable against one.", "Its volume ends 7% smaller than in the measured structure from which it began. The calculation leaves out thermal and zero-point expansion.", "The strongest bonds, judged by their lengths, form separate C₆H₆N₄ groups, and the shortest contact between those is H–N at 1.76 Å. Between atoms other than H it is N–N at 2.79 Å.", "Learned potentials relaxed some other structures of this formula and put them higher, and DFT didn't calculate them. The nearest is in space group C2/c, and is estimated to lie about 185 meV per atom higher.", "The relaxed crystal is itself among the listed phases, and the Materials Project or the COD lists a sample in its space group.", "No moments survive from a start with parallel spins.", "The band gap is indirect, from the zone-boundary point k = (0.5, 0, 0) to a point near k = (0.3, 0, 0.15). At their nearest, the two edges' k-points lie 0.27 Å⁻¹ apart. The least direct gap lies at a point near k = (0.35, 0, 0.07). Here k is in the reciprocal axes of the conventional cell."]}, "run_times": {"relaxation_and_ground_state": ["The learned potential PET-MAD, first guess at the structure, which DFT may not use (32 atoms): 31 s on 4 vCPUs (AMD EPYC).", "r²SCAN+rVV10 single point, 2 runs (32 atoms, spin-polarised): 8 s (40 k-points) and 10 s (36 k-points) on 16 vCPUs (AMD EPYC).", "r²SCAN+rVV10 relaxation, 5 runs (32 atoms): from 6 s (40 k-points, 2 steps) to 20 s (36 k-points, 14 steps) on 16 vCPUs (AMD EPYC), summing to 61 s.", "r²SCAN+rVV10 single point with band energies, 3 runs (32 atoms, 40 k-points): from 5 s (bands at 10 k-points) to 11 s (bands at 90 k-points) on 16 vCPUs (AMD EPYC), summing to 24 s.", "Together these used 30 vCPU-minutes."]}}